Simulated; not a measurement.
{"formula": "Bi3InSe6", "space_group": "Cmc2_1", "property": "Bader charges", "method": {"name": "r²SCAN+rVV10, with Bader's analysis of the density", "program": "our DFT code", "known_error": "In our tests on over 100 crystals, our DFT code's and VASP's mean charges of an element differed by 0.01 e in the median, and by about 0.3 e at most, in perchlorates, where our DFT code's match a calculation with all the electrons."}, "notes": ["A Bader charge is not an oxidation state: in a salt it's usually smaller, and in an alloy it also counts how the atoms share the space.", "Our own script averages the atoms' charges, and gives any maximum of the density on a bond between two like atoms of a non-metal or metalloid to those atoms.", "The values leave out spin–orbit coupling.", "The remaining notes are on the crystal's structure and ground state.", "Without spin–orbit coupling, the gap in r²SCAN+rVV10 of a compound of Pb, Bi or Po can be far wider than the real one, as it is in PbTe and Bi₂Te₃.", "With spin–orbit coupling a gap in r²SCAN+rVV10 is usually too narrow, so it needn't be nearer the real one than the gap without."], "caution": "The crystal's structure or ground state is in some doubt; see the notes after the results.", "structure": {"cell": {"a": 11.509, "b": 14.255, "c": 6.956}, "sites": [["Bi", "4a", 0, 0.0972, 0], ["Bi", "8b", 0.1865, 0.3999, 0.098], ["In", "4a", 0, 0.3011, 0.6267], ["Se", "4a", 0, 0.2769, 0.2638], ["Se", "4a", 0, 0.4642, 0.793], ["Se", "8b", 0.1627, 0.0338, 0.2977], ["Se", "8b", 0.1721, 0.2281, 0.8206]], "relaxed_in": "r²SCAN+rVV10", "starting_structure": "a calculated one from the Alexandria database"}, "values": {"mean_charges_e": {"Bi": 1.2, "In": 1.12, "Se": -0.79}, "mean_basin_volumes_Å3": {"Bi": 24.1, "In": 21.4, "Se": 31.9}}, "ground_state": {"method": "r²SCAN+rVV10", "program": "our DFT code", "energy_above_hull_meV_per_atom": 68, "magnetic_order": "none"}, "notes_on_the_results": {"notes": ["The remaining notes are on the crystal's structure and ground state.", "Another structure of this formula, one from the Materials Project in space group R3m, lies 64 meV per atom below the crystal.", "The ground state's band edges weren't searched for again with spin–orbit coupling, so its gap with that may be too wide."]}, "run_times": {"this_property": ["Our DFT code, r²SCAN+rVV10 single point with Bader charges (20 atoms, 64 k-points): 31 s on 16 vCPUs (AMD EPYC)."]}}